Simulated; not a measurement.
{"formula": "YZn12", "space_group": "I4/mmm", "property": "phonon spectrum", "method": {"name": "harmonic phonons by finite displacements in r²SCAN", "program": "The DFT code for the forces and phonopy 4.13 for the interpolation, with our own scripts for the force constants and sums", "known_error": "In our tests on crystals that r²SCAN makes metals without moments, the entropy at 298 K was typically 2% from the measured one and at worst 13% too low (13 crystals), the highest optical frequency at Γ, without any longitudinal shift, typically 4% and at worst 14% (14), and the zone's boundary wasn't tested."}, "notes": ["The force constants are from frozen waves at 8 distinct wavevectors, on a superlattice that is at least 17 Å across.", "The electrons are smeared by 0.15 eV, which weakens any anomaly that comes from the Fermi surface.", "The sums over the modes are given whether or not the crystal survives to each temperature, and leave out anharmonicity, thermal expansion and the electrons' part.", "The k-points can move a metal's low modes far: in our tests a denser mesh raised one by half in one metal, and made a large imaginary one real in another.", "An instability that the Fermi surface causes between the calculated wavevectors could be missed, as could a weak one to a uniform strain.", "The Debye temperature is that of a Debye spectrum with the same mean frequency, and can lie far from the usual one, which rests on the sound waves.", "The dispersion's lines are in the reciprocal axes of the conventional cell, and run from Γ up to the wave that doubles the primitive cell. A point with * is interpolated, which is least sure for the lowest branches, and can make a real mode imaginary.", "Wavevectors q are in the reciprocal axes of the conventional cell. After ≡ comes the shortest equivalent one."], "values": {"has_imaginary_modes": false, "highest_frequency_cm-1": 282, "optical_frequencies_at_gamma_cm-1": [62, 74, 74, 74, 78, 90, 97, 97, 100, 100, 103, 106, 129, 129, 132, 132, 136, 139, 142, 142, 150, 155, 155, 158, 170, 170, 170, 178, 183, 190, 203, 209, 213, 213, 264, 264], "frequencies_at_zone_boundary_cm-1": {"q = (1/2, 1/2, 0)": [49, 59, 68, 74, 74, 78, 82, 88, 88, 99, 102, 103, 107, 110, 110, 111, 112, 112, 115, 125, 135, 143, 147, 152, 153, 154, 162, 172, 177, 178, 187, 189, 190, 194, 198, 208, 222, 263, 266], "q = (0, 0, 1) ≡ (1, 0, 0)": [52, 52, 68, 71, 72, 80, 82, 82, 84, 89, 89, 94, 94, 105, 105, 119, 124, 138, 138, 139, 150, 150, 150, 151, 151, 154, 154, 159, 166, 181, 183, 189, 190, 190, 192, 192, 226, 239, 282], "q = (1/2, 0, 1/2)": [54, 60, 62, 72, 77, 82, 84, 84, 85, 93, 96, 102, 105, 105, 106, 114, 117, 120, 135, 138, 140, 146, 147, 148, 152, 154, 158, 161, 169, 180, 181, 185, 189, 190, 202, 204, 234, 236, 252]}, "dispersion_cm-1": {"(ζ, 0, 0)": {"ζ = 0": [0, 0, 0, 62, 74, 74, 74, 79, 90, 97, 97, 100, 100, 103, 106, 129, 129, 132, 132, 136, 139, 141, 141, 150, 155, 155, 158, 170, 170, 170, 178, 183, 190, 203, 209, 213, 213, 264, 264], "ζ = 1/2*": [41, 45, 60, 66, 76, 82, 83, 88, 90, 90, 95, 99, 100, 107, 107, 109, 110, 126, 132, 139, 141, 144, 145, 147, 156, 157, 161, 163, 180, 181, 181, 182, 189, 197, 198, 205, 223, 253, 274], "ζ = 1": [52, 52, 68, 71, 72, 80, 82, 82, 84, 89, 89, 94, 94, 105, 105, 119, 124, 138, 138, 139, 150, 150, 150, 151, 151, 154, 154, 159, 166, 181, 183, 189, 190, 190, 192, 192, 226, 239, 282]}, "(ζ, ζ, 0)": {"ζ = 0": [0, 0, 0, 62, 74, 74, 74, 79, 90, 97, 97, 100, 100, 103, 106, 129, 129, 132, 132, 136, 139, 141, 141, 150, 155, 155, 158, 170, 170, 170, 178, 183, 190, 203, 209, 213, 213, 264, 264], "ζ = 1/4*": [32, 42, 61, 65, 66, 74, 78, 85, 86, 96, 99, 101, 102, 103, 107, 117, 121, 125, 126, 131, 141, 145, 149, 152, 152, 157, 160, 163, 172, 176, 186, 187, 187, 200, 202, 211, 219, 263, 265], "ζ = 1/2": [49, 59, 68, 74, 74, 78, 82, 88, 88, 99, 102, 103, 107, 110, 110, 111, 112, 112, 115, 125, 135, 143, 147, 152, 153, 154, 162, 172, 177, 178, 187, 189, 190, 194, 198, 208, 222, 263, 266]}, "(0, 0, ζ)": {"ζ = 0": [0, 0, 0, 62, 74, 74, 74, 79, 90, 97, 97, 100, 100, 103, 106, 129, 129, 132, 132, 136, 139, 141, 141, 150, 155, 155, 158, 170, 170, 170, 178, 183, 190, 203, 209, 213, 213, 264, 264], "ζ = 1/2*": [55, 58, 58, 74, 82, 82, 88, 88, 89, 90, 90, 93, 106, 106, 108, 108, 112, 115, 137, 142, 142, 144, 145, 146, 146, 156, 160, 168, 168, 175, 184, 185, 196, 196, 205, 206, 233, 233, 251], "ζ = 1": [52, 52, 68, 71, 72, 80, 82, 82, 84, 89, 89, 94, 94, 105, 105, 119, 124, 138, 138, 139, 150, 150, 150, 151, 151, 154, 154, 159, 166, 181, 183, 189, 190, 190, 192, 192, 226, 239, 282]}}, "density_of_states": {"bin_width_cm-1": 20, "percent_of_modes": [0, 0, 4, 10, 16, 14, 8, 17, 8, 11, 5, 3, 3, 2, 0]}, "mean_frequency_cm-1": 137, "mean_frequency_by_element_cm-1": {"Y": 142, "Zn": 136}, "debye_temperature_of_the_mean_frequency_K": 262, "widest_gap_cm-1": 0, "zero_point_energy_meV_per_atom": 25.4, "vibrational_free_energy_meV_per_atom": {"50 K": 25, "100 K": 20, "200 K": -3, "298 K": -37, "600 K": -185, "1000 K": -441}, "vibrational_entropy_J_per_K_mol_atoms": {"50 K": 4.5, "100 K": 14.1, "200 K": 28.5, "298 K": 37.9, "600 K": 54.9, "1000 K": 67.6}, "isochoric_heat_capacity_J_per_K_mol_atoms": {"50 K": 9.3, "100 K": 18.1, "200 K": 22.8, "298 K": 23.9, "600 K": 24.7, "1000 K": 24.9}, "isochoric_specific_heat_at_298_K_J_per_g_K": 0.356, "mean_on_site_force_constant_N_per_m": {"Y": 110, "Zn": 83}, "rms_displacement_along_one_axis_at_298_K_Å": {"Y": 0.075, "Zn": 0.103}, "rms_displacement_along_one_axis_at_0_K_Å": {"Y": 0.038, "Zn": 0.048}, "rms_displacement_by_axis_at_298_K_Å": {"Y": {"c": 0.08, "perpendicular to c": 0.072}, "Zn": {"c": 0.116, "perpendicular to c": 0.096}}}, "structure": {"cell": {"a": 8.755, "c": 5.123}, "sites": [["Y", "2a", 0, 0, 0], ["Zn", "8f", 0.25, 0.25, 0.25], ["Zn", "8i", 0.3548, 0, 0], ["Zn", "8j", 0.2817, 0.5, 0]], "relaxed_in": "r²SCAN", "starting_structure": "a measured one from the Crystallography Open Database"}, "ground_state": {"method": "r²SCAN", "program": "dft", "energy_above_hull_meV_per_atom": 0, "magnetic_order": "none"}, "notes_on_the_results": {"notes": ["The zone's boundary is listed only where a wave doubles the cell. The softest mode there has 98% of its kinetic energy on Zn, and moves the atoms mostly along c. Zn moves furthest.", "The spectrum has no gap wider than 6 cm⁻¹."]}, "run_times": {"this_property": ["r²SCAN single point (13 atoms, 648 k-points): 40 s on 4 vCPUs (AMD EPYC).", "r²SCAN single point, 62 runs: from 43 s (13 atoms, 648 k-points) to 7.5 min (78 atoms, 108 k-points) on 16 vCPUs (AMD EPYC), summing to 3.9 h.", "phonopy, phonon spectrum and thermal properties from given force constants (13 atoms): 3 s on 4 vCPUs (Intel Xeon).", "phonopy, phonon density of states from given force constants (13 atoms): 2 s on 4 vCPUs (Intel Xeon).", "phonopy, phonon dispersion from given force constants (13 atoms): 2 s on 4 vCPUs (Intel Xeon).", "Together these used 62 vCPU-hours."]}}